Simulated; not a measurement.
{"formula": "SrRu2Ge2", "space_group": "I4/mmm", "property": "surface energy and work function", "of": {"face": "(1 0 1)", "termination": "Ge, with Ru at 0.43 Å beneath it as cut"}, "method": {"name": "r²SCAN on a slab", "program": "dft", "known_error": "In our r²SCAN tests, work functions were 0.2 eV too low on average and up to 0.7 (37 faces of 16 crystals), and five elements' mean surface energies within 21% of measurement; compounds' are untested."}, "notes": ["The surface stress is rough: in our test on one face of a metal, it went from 0.8 to 1.9 N/m with the mesh and the thickness.", "The cut breaks 16.5 Sr–Ge (3.39 Å), 8.3 Ru–Ge (2.43 Å), 8.3 Ru–Ru (3.06 Å) and 8.3 Sr–Ru (3.37 Å) bonds per nm², for the two new faces together.", "The slab is bare and stoichiometric. A learned potential (PET-OMat) chose its cut and starting positions, from which r²SCAN relaxed it. A reconstruction may have been missed, and no other thickness was tried."], "values": {"surface_energy_J_per_m2": 1.63, "work_function_eV": 4.52, "tensile_surface_stress_averaged_over_directions_N_per_m": -0.1, "outer_atoms_move_out_from_slab_middle_A": {"Ge": -0.01}}, "structure": {"cell": {"a": 4.321, "c": 10.323}, "sites": [["Sr", "2a", 0, 0, 0], ["Ru", "4d", 0, 0.5, 0.25], ["Ge", "4e", 0, 0, 0.3575]], "relaxed_in": "r²SCAN", "starting_structure": "a calculated one from the Materials Project", "slab": {"atoms": 20, "thickness_A": 15.9, "surface_cell": {"a": 4.32, "b": 6.0, "gamma": 111.1}}}, "ground_state": {"method": "r²SCAN", "program": "dft", "energy_above_hull_meV_per_atom": 0, "magnetic_order": "none"}, "notes_on_the_results": {"notes": ["Another cut of this face gives 1.74 J/m²."]}, "run_times": {"this_property": ["The learned potential PET-OMat, first guess at the structure, which DFT may not use (5 atoms): 9 s on 4 vCPUs (AMD EPYC).", "The learned potential PET-OMat, screening and relaxations of candidate slabs, 3 runs (at most 112 atoms): from 36 s (1 face) to 87 s (12 faces) on 16 vCPUs, summing to 2.9 min.", "r²SCAN relaxation in a fixed cell, 4 runs (cell with vacuum): from 19 s (20 atoms, 81 k-points, 4 steps) to 84 s (40 atoms, 35 k-points, 5 steps) on 16 vCPUs (AMD EPYC), summing to 3.0 min.", "r²SCAN single point, 6 runs: from 20 s (10 atoms, 1,053 k-points) to 73 s (40 atoms, 70 k-points, cell with vacuum) on 16 vCPUs, summing to 4.7 min.", "r²SCAN single point, 2 runs (5 atoms): 60 s (2,873 k-points) and 87 s (2,275 k-points) on 4 vCPUs (Intel Xeon).", "Together these used 3.0 vCPU-hours.", "These runs were for 4 cuts of its faces together."]}}